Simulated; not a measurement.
{"series": "Ions by the loss of Cp from MCp(C2Me2), in the gas", "what_changes": "the central atom, M", "about": "These values are gathered from the members' own records, and the series may have further members that aren't given here. A pair of members is compared in the methods that have both. The methods disagree on it if two put it in opposite orders, each by more than any stated margin, and it's otherwise too close to tell if one is within that margin. Signs are counted likewise. A percentage is null where the mean size is within the margin. Agreement between methods doesn't show that they're right.", "quantities": [{"quantity": "the threshold at 0 K of dissociative attachment, with the electron on what is lost, in eV", "methods_and_checks": ["A threshold is the least energy that an electron has to bring for the parts at rest, with no barrier or resonance calculated, and a negative one means that the step gives out energy. Single points in PySCF, in a triple-zeta basis with diffuse functions (quadruple zeta for CCSD(T)), on ωB97X-D3(BJ) structures, with a shared spin–orbit shift and, unless the value is vertical, zero-point energy. A member may never have been made. Each ion has the lowest form that any start reached. Other isomers weren't searched for, and may lie lower. Thresholds of attachment aren't checked against measurements."], "members": [{"member": "e⁻ + CoCp(C2Me2) → Co(C2Me2) + Cp⁻", "note": "The methods disagree on the spin of CoCp(C2Me2): the singlet is lower in r²SCAN-D4 and B2GP-PLYP-D3(BJ), by up to 0.30 eV. The relaxed CoCp(C2Me2) is taken as the triplet in every method. In the reference determinant of B2GP-PLYP-D3(BJ), CoCp(C2Me2) is a mixture of spins (⟨S²⟩ is 2.43, against 2.00 for a pure triplet), which makes B2GP-PLYP-D3(BJ) less sure. Its own record has more doubts.", "ωB97M-V": 2.36, "PBE0-D3(BJ)": 2.3, "r²SCAN-D4": 2.44, "B2GP-PLYP-D3(BJ)": 1.98}, {"member": "e⁻ + RhCp(C2Me2) → Rh(C2Me2) + Cp⁻", "ωB97M-V": 1.92, "PBE0-D3(BJ)": 1.99, "r²SCAN-D4": 2.13, "B2GP-PLYP-D3(BJ)": 2.27}, {"member": "e⁻ + IrCp(C2Me2) → Ir(C2Me2) + Cp⁻", "ωB97M-V": 3.15, "PBE0-D3(BJ)": 3.13, "r²SCAN-D4": 3.02, "B2GP-PLYP-D3(BJ)": 3.23}, {"member": "e⁻ + CuCp(C2Me2) → Cu(C2Me2) + Cp⁻", "ωB97M-V": 1.75, "PBE0-D3(BJ)": 1.73, "r²SCAN-D4": 1.94, "B2GP-PLYP-D3(BJ)": 1.91}], "agreement": {"margin": 0.05, "all methods": {"on_each_member's_sign": {"agree": 4, "disagree": 0}, "on_each_pair's_order": {"agree": 5, "disagree": 1}}, "PBE0-D3(BJ) against ωB97M-V": {"on_each_member's_sign": {"agree": 4, "disagree": 0}, "on_each_pair's_order": {"agree": 6, "disagree": 0}, "mean_difference": -0.0075, "mean_absolute_difference_as_percent_of_the_mean_size": 1.9, "mean_absolute_difference_in_changes_between_members_as_percent_of_their_mean_size": 8.4}, "r²SCAN-D4 against ωB97M-V": {"on_each_member's_sign": {"agree": 4, "disagree": 0}, "on_each_pair's_order": {"agree": 6, "disagree": 0}, "mean_difference": 0.0875, "mean_absolute_difference_as_percent_of_the_mean_size": 6.6, "mean_absolute_difference_in_changes_between_members_as_percent_of_their_mean_size": 24.4}, "B2GP-PLYP-D3(BJ) against ωB97M-V": {"on_each_member's_sign": {"agree": 4, "disagree": 0}, "on_each_pair's_order": {"agree": 5, "disagree": 1}, "mean_difference": 0.0525, "mean_absolute_difference_as_percent_of_the_mean_size": 10.6, "mean_absolute_difference_in_changes_between_members_as_percent_of_their_mean_size": 48.9}}}, {"quantity": "the threshold at 0 K of dissociative ionisation, in eV", "methods_and_checks": ["A threshold is the least energy that an electron has to bring for the parts at rest, with no barrier or resonance calculated, and a negative one means that the step gives out energy. Single points in PySCF, in a triple-zeta basis with diffuse functions (quadruple zeta for CCSD(T)), on ωB97X-D3(BJ) structures, with a shared spin–orbit shift and, unless the value is vertical, zero-point energy. A member may never have been made. Each ion has the lowest form that any start reached. Other isomers weren't searched for, and may lie lower. The check that follows covers only the members that are marked as within it. On 16 measured thresholds of dissociative ionisation (of halomethanes, three hydrides and three carbonyls), ωB97M-V is off by a mean of 0.25 eV (2.1%), which passes the limit of 3% that was set beforehand, as do its trends."], "members": [{"member": "e⁻ + CoCp(C2Me2) → Co(C2Me2)⁺ + Cp + 2 e⁻", "note": "The methods disagree on the spin of CoCp(C2Me2): the singlet is lower in r²SCAN-D4 and B2GP-PLYP-D3(BJ), by up to 0.30 eV. The relaxed CoCp(C2Me2) is taken as the triplet in every method. In the reference determinant of B2GP-PLYP-D3(BJ), CoCp(C2Me2) is a mixture of spins (⟨S²⟩ is 2.43, against 2.00 for a pure triplet), which makes B2GP-PLYP-D3(BJ) less sure.", "ωB97M-V": 9.71, "PBE0-D3(BJ)": 9.78, "r²SCAN-D4": 10.09, "B2GP-PLYP-D3(BJ)": 9.41}, {"member": "e⁻ + RhCp(C2Me2) → Rh(C2Me2)⁺ + Cp + 2 e⁻", "note": "The methods disagree on the spin of Rh(C2Me2)⁺: the singlet is lower in r²SCAN-D4, by up to 0.07 eV. The relaxed Rh(C2Me2)⁺ is taken as the triplet in every method.", "ωB97M-V": 10.53, "PBE0-D3(BJ)": 10.71, "r²SCAN-D4": 11.0, "B2GP-PLYP-D3(BJ)": 11.29}, {"member": "e⁻ + IrCp(C2Me2) → Ir(C2Me2)⁺ + Cp + 2 e⁻", "note": "The triplet of Ir(C2Me2)⁺ lies too close to its singlet to be sure of its spin.", "ωB97M-V": 11.81, "PBE0-D3(BJ)": 11.74, "r²SCAN-D4": 11.58, "B2GP-PLYP-D3(BJ)": 11.82}, {"member": "e⁻ + CuCp(C2Me2) → Cu(C2Me2)⁺ + Cp + 2 e⁻", "ωB97M-V": 9.13, "PBE0-D3(BJ)": 9.16, "r²SCAN-D4": 9.51, "B2GP-PLYP-D3(BJ)": 9.42}], "agreement": {"margin": 0.05, "all methods": {"on_each_member's_sign": {"agree": 4, "disagree": 0}, "on_each_pair's_order": {"agree": 5, "disagree": 0, "too_close_to_tell": 1}}, "PBE0-D3(BJ) against ωB97M-V": {"on_each_member's_sign": {"agree": 4, "disagree": 0}, "on_each_pair's_order": {"agree": 6, "disagree": 0}, "mean_difference": 0.0525, "mean_absolute_difference_as_percent_of_the_mean_size": 0.8, "mean_absolute_difference_in_changes_between_members_as_percent_of_their_mean_size": 8.9}, "r²SCAN-D4 against ωB97M-V": {"on_each_member's_sign": {"agree": 4, "disagree": 0}, "on_each_pair's_order": {"agree": 6, "disagree": 0}, "mean_difference": 0.25, "mean_absolute_difference_as_percent_of_the_mean_size": 3.5, "mean_absolute_difference_in_changes_between_members_as_percent_of_their_mean_size": 23.7}, "B2GP-PLYP-D3(BJ) against ωB97M-V": {"on_each_member's_sign": {"agree": 4, "disagree": 0}, "on_each_pair's_order": {"agree": 5, "disagree": 0, "too_close_to_tell": 1}, "mean_difference": 0.19, "mean_absolute_difference_as_percent_of_the_mean_size": 3.3, "mean_absolute_difference_in_changes_between_members_as_percent_of_their_mean_size": 39.1}}}, {"quantity": "the threshold at 0 K of dissociative attachment, with the electron on what remains, in eV", "methods_and_checks": ["A threshold is the least energy that an electron has to bring for the parts at rest, with no barrier or resonance calculated, and a negative one means that the step gives out energy. Single points in PySCF, in a triple-zeta basis with diffuse functions (quadruple zeta for CCSD(T)), on ωB97X-D3(BJ) structures, with a shared spin–orbit shift and, unless the value is vertical, zero-point energy. A member may never have been made. Each ion has the lowest form that any start reached. Other isomers weren't searched for, and may lie lower. Thresholds of attachment aren't checked against measurements."], "members": [{"member": "e⁻ + CoCp(C2Me2) → Co(C2Me2)⁻ + Cp", "note": "The methods disagree on the spin of CoCp(C2Me2): the singlet is lower in r²SCAN-D4 and B2GP-PLYP-D3(BJ), by up to 0.30 eV. The relaxed CoCp(C2Me2) is taken as the triplet in every method. The methods disagree on the spin of Co(C2Me2)⁻: the singlet is lower in B2GP-PLYP-D3(BJ), by up to 0.02 eV. The relaxed Co(C2Me2)⁻ is taken as the quintet in every method. Its own record has more doubts.", "ωB97M-V": 3.64, "PBE0-D3(BJ)": 3.43, "r²SCAN-D4": 3.48, "B2GP-PLYP-D3(BJ)": 3.66}, {"member": "e⁻ + RhCp(C2Me2) → Rh(C2Me2)⁻ + Cp", "ωB97M-V": 3.38, "PBE0-D3(BJ)": 3.35, "r²SCAN-D4": 3.29, "B2GP-PLYP-D3(BJ)": 3.35}, {"member": "e⁻ + IrCp(C2Me2) → Ir(C2Me2)⁻ + Cp", "note": "The methods disagree on the spin of Ir(C2Me2)⁻: the singlet is lower in r²SCAN-D4 and B2GP-PLYP-D3(BJ), by up to 0.06 eV. The relaxed Ir(C2Me2)⁻ is taken as the triplet in every method.", "ωB97M-V": 4.33, "PBE0-D3(BJ)": 4.21, "r²SCAN-D4": 4.04, "B2GP-PLYP-D3(BJ)": 4.46}, {"member": "e⁻ + CuCp(C2Me2) → Cu(C2Me2)⁻ (as loosely held pieces) + Cp", "note": "Cu(C2Me2)⁻ has 2 stretched or broken Cu–C bonds (5.42, 6.62 Å). Without the long bonds, its pieces are Cu (Hirshfeld charge -0.89) and C4H6 (Hirshfeld charge -0.11). So this value isn't comparable with an intact ion's.", "ωB97M-V": 2.7, "PBE0-D3(BJ)": 2.64, "r²SCAN-D4": 2.94, "B2GP-PLYP-D3(BJ)": 2.97}], "agreement": {"margin": 0.05, "all methods": {"on_each_member's_sign": {"agree": 4, "disagree": 0}, "on_each_pair's_order": {"agree": 6, "disagree": 0}}, "PBE0-D3(BJ) against ωB97M-V": {"on_each_member's_sign": {"agree": 4, "disagree": 0}, "on_each_pair's_order": {"agree": 6, "disagree": 0}, "mean_difference": -0.105, "mean_absolute_difference_as_percent_of_the_mean_size": 3.0, "mean_absolute_difference_in_changes_between_members_as_percent_of_their_mean_size": 11.7}, "r²SCAN-D4 against ωB97M-V": {"on_each_member's_sign": {"agree": 4, "disagree": 0}, "on_each_pair's_order": {"agree": 6, "disagree": 0}, "mean_difference": -0.075, "mean_absolute_difference_as_percent_of_the_mean_size": 5.6, "mean_absolute_difference_in_changes_between_members_as_percent_of_their_mean_size": 32.2}, "B2GP-PLYP-D3(BJ) against ωB97M-V": {"on_each_member's_sign": {"agree": 4, "disagree": 0}, "on_each_pair's_order": {"agree": 6, "disagree": 0}, "mean_difference": 0.0975, "mean_absolute_difference_as_percent_of_the_mean_size": 3.2, "mean_absolute_difference_in_changes_between_members_as_percent_of_their_mean_size": 19.6}}}]}